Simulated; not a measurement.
{"formula": "LiPaBr4", "space_group": "C2/m", "property": "magnetic ground state among collinear orders", "method": {"name": "r²SCAN+rVV10", "program": "dft", "known_error": "On compounds of Ce, Yb and the actinides in our tests, it told rightly whether a magnet has a net moment or is an antiferromagnet in 29 of 41, and gave moments to 30 of 43 that have no magnetic order. Its competing phases and elements may have used any of our builds. Put on one zero, their energies agreed within 0.13 meV per atom in nine of ten, but about one magnetic run in fifty ended in another state."}, "notes": ["The moments are spins alone, and a site's is that within a sphere whose radius is about 0.4 of its atom's shortest bond.", "The values with spin–orbit coupling rest on a further run, with no atom moved and the spins started along c. All the others leave it out.", "Few compounds of Pa have been made, so a missing competing phase is likelier than usual.", "A partly filled 5f shell has several states in r²SCAN, and a calculation can end in one that is up to 0.1 eV per atom above the lowest, with another gap and another ranking of the magnetic orders.", "The moments on protactinium are the spins alone, without the orbital moment, which opposes the spin and is usually as large or larger. The real moments on protactinium, and their order, may be quite different, or they may vanish.", "r²SCAN puts the filled 5f levels of protactinium too high and the empty ones too low, so the real gap may be much wider than r²SCAN's, as it was by 1.5 to 2 eV in our tests of three dioxides.", "With spin–orbit coupling a gap in r²SCAN+rVV10 is usually too narrow, so it needn't be nearer the real one than the gap without."], "caution": "Some of these results are doubtful; see the notes after them.", "values": {"magnetic_order": "ferromagnetic", "kind_of_order_is_decided_in_this_method": false, "net_moment_μB_per_formula_unit": 2.0, "magnetisation_T": 0.13, "site_moments_μB": {"Pa": 1.46}, "with_spin_orbit": {"sizes_of_spin_moments_μB": {"Pa": 1.38}, "net_spin_moment_μB_per_formula_unit": 1.94}, "without_it_on_the_same_k_points": {"sizes_of_spin_moments_μB": {"Pa": 1.46}, "net_spin_moment_μB_per_formula_unit": 2.0}}, "structure": {"cell": {"a": 14.549, "b": 3.834, "c": 7.13, "beta": 116.54}, "sites": [["Li", "2a", 0, 0, 0], ["Pa", "2d", 0, 0.5, 0.5], ["Br", "4i", 0.1348, 0, 0.8089], ["Br", "4i", 0.3828, 0, 0.7302]], "relaxed_in": "r²SCAN+rVV10", "starting_structure": "a calculated one from the Alexandria database"}, "ground_state": {"method": "r²SCAN+rVV10", "program": "dft", "energy_above_hull_meV_per_atom": 62}, "notes_on_the_results": {"notes": ["By their coarse meshes of k-points, the list's energies can be several meV off.", "The magnetic order is undecided, since the lowest states are too close to rank with confidence. One of them has opposed spins and no net moment, and the values are for another.", "This is the lowest state found from 12 collinear starts. The list's distances and energies, per Pa, are from rougher runs with fewer k-points, on the structure relaxed from parallel spins. With the full k-points, and relaxed only where that promised a gain, the best other state lies 0.6 meV per Pa higher. The gap depends on the order: in r²SCAN+rVV10 and on the same k-points, another state, with opposed spins and no net moment, has a gap that is 0.15 eV wider. The list leaves out further states, from +86 up."]}}